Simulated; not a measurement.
{"formula": "Sr3Ga2ZrO8", "space_group": "P-3m1", "property": "band gap under pressure", "method": {"name": "r²SCAN, from cells of slightly less and more volume with the shape and atoms relaxed, at 0 K", "program": "dft", "known_error": "In our tests of r²SCAN on nine mostly stiff crystals without moments, the gap's dE/d ln V was on average 1.0 eV from the measured one and its dE/dP 7 meV per GPa, though a soft crystal's error per GPa can be many times that."}, "notes": ["The remaining notes are on the crystal's structure and ground state.", "The gap in r²SCAN is typically 20 to 30% too narrow, by our tests."], "caution": "Some of these results are doubtful; see the notes after them.", "values": {"gap_slope_with_pressure_meV_per_GPa": 45.4, "gap_slope_with_log_volume_eV": -4.95, "least_direct_gap_slope_with_log_volume_eV": -4.52, "hydrostatic_bulk_modulus_GPa": 109}, "structure": {"cell": {"a": 5.705, "c": 7.162}, "sites": [["Sr", "1a", 0, 0, 0], ["Sr", "2d", "1/3", "2/3", 0.3552], ["Ga", "2d", "1/3", "2/3", 0.7971], ["Zr", "1b", 0, 0, 0.5], ["O", "2d", "1/3", "2/3", 0.042], ["O", "6i", 0.1672, 0.8328, 0.6744]], "relaxed_in": "r²SCAN", "starting_structure": "a calculated one from the Alexandria database"}, "ground_state": {"method": "r²SCAN", "program": "dft", "energy_above_hull_meV_per_atom": 79, "band_gap_eV": 4.2, "magnetic_order": "none"}, "notes_on_the_results": {"notes": ["With 2% less and more volume (steps of 0.02 in ln V), and the shape and atoms relaxed, the pressure changes by +2.26 and −2.09 GPa, which is a bulk modulus of 109 GPa. Each 1% of volume changes a by 0.37% and c by 0.25%.", "The r²SCAN gap changes by +98 meV when squeezed and by −100 meV when stretched, so dE/d ln V is −4.95 eV and dE/dP is 45.4 meV per GPa.", "The least direct gap changes by +89 meV when squeezed and by −92 meV when stretched, so its dE/d ln V is −4.52 eV and its dE/dP is 41.5 meV per GPa.", "Its elastic constants didn't settle whether the structure is mechanically stable, and these results are for it with its symmetry kept."]}, "run_times": {"this_property": ["r²SCAN relaxation in a fixed cell, 5 runs (14 atoms, 243 k-points): from 7 s (1 step) to 18 s (5 steps) on 16 vCPUs (AMD EPYC), summing to 55 s.", "r²SCAN single point with band energies, 3 runs (14 atoms, 4×4×4 k-mesh, bands at 36 k-points): 10 to 11 s each on 4 vCPUs (AMD EPYC), summing to 31 s.", "Together these used 17 vCPU-minutes."]}}